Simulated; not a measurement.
{"formula": "SrCa4P8", "space_group": "C2/m", "property": "point defect", "of": {"defect": "As on P's site", "site": ["P", "8j", 0.2221, 0.3453, 0.7332]}, "method": {"name": "HSE06 supercell at one k-point, with the atoms held where r²SCAN left them after a search in PBEsol, and corrected for its size", "program": "VASP 6.6.1, with our DFT code for the band gap and the permittivities, and pydefect 0.10.1 for the correction"}, "notes": ["An electron that might trap itself beside it wasn't sought. Only the nearest neighbours are listed, so longer bonds may be left out.", "The remaining notes are on the crystal's structure and ground state.", "The gap in r²SCAN is typically 20 to 30% too narrow, by our tests."], "structure": {"cell": {"a": 6.993, "b": 11.929, "c": 7.545, "beta": 107.18}, "sites": [["Sr", "2a", 0, 0, 0], ["Ca", "4g", 0, 0.3262, 0], ["Ca", "4h", 0, 0.1645, 0.5], ["P", "4i", 0.2805, 0, 0.7425], ["P", "4i", 0.4486, 0, 0.3386], ["P", "8j", 0.2221, 0.3453, 0.7332]], "relaxed_in": "r²SCAN", "starting_structure": "a calculated one, made by putting other elements into a structure from the Materials Project or the Crystallography Open Database and relaxing it with the learned potential PET-OMat"}, "values": {"host_band_gap_eV": 1.87, "stable_charges": [0], "transition_levels": []}, "ground_state": {"method": "r²SCAN", "program": "our DFT code", "energy_above_hull_meV_per_atom": 7, "magnetic_order": "none"}, "notes_on_the_results": {"notes": ["Charges from +2 to −2 were calculated, in a supercell of 52 atoms whose images lie 11.0 Å apart. There, at one mean-value k-point, away from Γ, VASP relaxed 16 defect structures with PBEsol, and then, with r²SCAN, the best at each charge that the defect held. A relaxation stops, often at its first step in the second functional, once it is predicted to gain under 4 meV more in the first or 8 meV in the second, and that gain is counted. One that runs out of steps may have up to 50 meV left. The size correction (after Kumagai and Oba) uses a static permittivity of 14.0 to 15.9 by axis. Of three sites it is on the one that is lowest at a charge of 0, by 0.00 and 0.38 eV in PBEsol. Its other charges were started only there, and on another site its levels may differ.", "VASP then ran HSE06 on two of the defect's structures and on the perfect cell, with the atoms held. Those are the states that were stable in r²SCAN or might become so, and the hybrid hasn't tested any other charge. The valence-band top is the perfect cell's highest level, moved by r²SCAN's step from its k-point to the true top, and the gap of 1.9 eV is HSE06's by our DFT code.", "The defect is neutral at every Fermi level, with no level found in the gap. No positive state was found to be stable in the gap (though the crossing (+1/0) lies only 0.16 eV inside the valence band). No negative state was found to be stable in the gap.", "Counting from the valence-band top, the study from r²SCAN's energies, in the same gap, has no level in the gap.", "At a charge of 0, it has 1 P at 2.31 Å, where P had 1 P at 2.18 Å."], "on_the_method": {"known_error": "This sort of defect wasn't checked systematically, but donors' levels deeper than 0.1 eV were 0.3 eV from measured ones on average, and anion vacancies' 0.5 eV."}}, "run_times": {"this_property": ["Our DFT code, r²SCAN single point (13 atoms, 32 k-points): 6 s on 4 vCPUs (AMD EPYC).", "Our DFT code, HSE06 single point with band energies (13 atoms, 63 k-points, bands at 6 k-points): 4.2 min on 16 vCPUs (AMD EPYC).", "Our DFT code, r²SCAN single point with band energies (13 atoms, 63 k-points, bands at 4 k-points): 9 s on 4 vCPUs (AMD EPYC).", "Our DFT code, r²SCAN DFPT Γ-point phonons, permittivity and Born charges with their ground state (13 atoms, 84 k-points, further k-points of its own for the field's response): 66 s on 16 vCPUs (AMD EPYC).", "pydefect, finite-size charge corrections, 21 runs: 2 to 3 s each on 4 vCPUs, summing to 53 s.", "Its runs, timed or not, include those on the perfect crystal, and the semilocal search for the defect's structures."]}}